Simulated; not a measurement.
{"formula": "Sr6CuAu2", "space_group": "Pnnm", "property": "Mössbauer parameters", "of": {"nucleus": "197Au"}, "method": {"name": "r²SCAN", "program": "dft", "known_error": "Those of linear gold(I) were 11 to 38% too small, and those of square-planar gold(III) up to 1.9 mm/s off, most of all where the measured one is near zero."}, "notes": ["Spin–orbit coupling is left out, which can move the gradients at and beside Au. In our tests it moved some heavy elements' by next to nothing, and Bi's in Bi₂Se₃ by over half.", "The line was fitted to shifts from −1.47 to +2.45 mm/s, so one outside that range may be further off."], "values": {"sites": {"Au": {"isomer_shift_mm_per_s": null, "quadrupole_splitting_mm_per_s": 0.21, "Vzz_1e21_V_per_m2": 1.94, "asymmetry": 0.32, "Vzz_axis": "at 74° to its shortest bond (to Sr)"}}}, "structure": {"cell": {"a": 7.23, "b": 7.75, "c": 13.293}, "sites": [["Sr", "4g", 0.2317, 0.3349, 0], ["Sr", "8h", 0.2439, 0.8318, 0.1643], ["Cu", "2a", 0, 0, 0], ["Au", "4f", 0, 0.5, 0.1752]], "relaxed_in": "r²SCAN", "starting_structure": "a calculated one from the Alexandria database"}, "ground_state": {"method": "r²SCAN", "program": "dft", "energy_above_hull_meV_per_atom": 45, "magnetic_order": "none", "kind_of_order_is_decided_in_this_method": false}, "notes_on_the_results": {"notes": ["The parameters are for atoms at rest. Velocities are for the γ ray of 77.3 keV. The splitting has the sign of eQVzz, for the ground level's tabulated quadrupole moment Q of +547 mb (Stone, IAEA, INDC(NDS)-0833, 2021).", "At Au the isomer shift comes out as +8.60 mm/s.", "At Au, a coarser mesh of k-points changes the quadrupole splitting by 0.01 mm/s.", "By Löwdin's projections in the DFT code, Au's d orbitals hold 9.69 electrons, and dxy + dx²−y² − (dxz + dyz)/2 − dz² is 0.00, with z along the axis of Vzz. These counts move charge from anions to cations, so they compare only between sites with like neighbours, and to about 0.03 electron. A positive imbalance makes Vzz more positive, but uneven p orbitals, which aren't counted, often outweigh it.", "The isomer shift is against a source in Pt, from the density at the nucleus by a straight line that is fitted to the measured shifts of 12 sites. It misses those by nearly a fifth of their range, so the shift isn't given as a value."]}, "run_times": {"this_property": ["r²SCAN single point with electric field gradients (18 atoms, 280 k-points): 3.0 min on 4 vCPUs (Intel Xeon).", "r²SCAN single point with electric field gradients on a coarser k-mesh as a check (18 atoms, 120 k-points): 3.6 min on 4 vCPUs (Intel Xeon).", "r²SCAN single point (18 atoms, 120 k-points): 39 s on 16 vCPUs (Intel Xeon).", "Together these used 37 vCPU-minutes."]}}